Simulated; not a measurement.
{"formula": "Fe2NiPt3", "space_group": "Cmmm", "property": "orbital make-up of the electronic states", "method": {"name": "r²SCAN, with Löwdin's projections of the states", "program": "our DFT code", "known_error": "In our tests on 61 crystals, our DFT code and VASP agreed within 0.05 eV on a centre and 1 point on a share nine times in ten, but another choice of orbitals often changes a share by 10 to 60% of itself, and typically moves a centre by 0.1 eV, or by 0.3 for an early metal's d and 0.7 for a metal's p."}, "notes": ["Our DFT code projects the states on free atoms' orbitals, made orthogonal by Löwdin's method, and our own script averages over energy, so counts and shares are approximate.", "A shell's centre is the mean energy of the middle 80% of its filled states, over all its element's atoms, and its marks are the means around their 10% and 90% points. Its count includes its share of the bonds, so a formally empty shell has one too.", "Energies are from the Fermi level, and states are counted down to −12 eV. A shell may have gaps between its marks, so its centre is a mean and needn't be a level. Weight in a distant band can pull a mark far out, and the centre too.", "Densities of states are of both spins, and are converged to about 5%, except beside narrow peaks and in dips. Those at the Fermi level are averaged over about 0.1 eV, so beside a steep edge they take in its tail.", "The rest of the states lies in shells that aren't named, such as most elements' outer s, or in no orbital, as between the atoms. Most metals' empty p shells aren't projected on, so their neighbours' counts and shares take in part of that weight.", "These states are calculated without spin–orbit coupling, which would split Pt 5d.", "The remaining notes are on the crystal's structure and ground state.", "r²SCAN puts the magnetic metals Cr, Fe and Co too low in energy beside many of their compounds, so one that has been made can seem unstable, most of all where that element is among its competing phases.", "r²SCAN can give a metal moments that are too large, or that the real one lacks, and can choose the wrong order."], "values": {"filled_shells": {"Fe 3d": {"electrons_per_atom": 6.4, "centre_eV": -3.83, "lower_mark_eV": -6.0, "upper_mark_eV": -1.1}, "Ni 3d": {"electrons_per_atom": 8.8, "centre_eV": -2.09, "lower_mark_eV": -4.3, "upper_mark_eV": -0.8}, "Pt 5d": {"electrons_per_atom": 9.0, "centre_eV": -3.91, "lower_mark_eV": -6.2, "upper_mark_eV": -1.4}}, "states_at_the_fermi_level_per_eV_per_atom": 0.73, "mean_states_per_eV_per_atom_in_ranges_from_the_fermi_level": {"−1.5 to 0 eV": 0.98, "−0.3 to 0 eV": 0.59, "0 to 0.3 eV": 0.73, "0 to 1.5 eV": 0.96}, "shares_at_the_fermi_level_percent": {"Fe 3d": 51, "Pt 5d": 21, "Ni 3d": 15, "the rest": 13}, "states_at_the_fermi_level_per_eV_per_atom_of_its_element": {"Fe 3d": 1.11, "Ni 3d": 0.67, "Pt 5d": 0.3}}, "structure": {"cell": {"a": 3.87, "b": 11.59, "c": 3.659}, "sites": [["Fe", "4i", 0, 0.3365, 0], ["Ni", "2a", 0, 0, 0], ["Pt", "2c", 0.5, 0, 0.5], ["Pt", "4j", 0, 0.1665, 0.5]], "relaxed_in": "r²SCAN", "starting_structure": "a calculated one from the Alexandria database"}, "ground_state": {"method": "r²SCAN", "program": "our DFT code", "energy_above_hull_meV_per_atom": 8, "magnetic_order": "ferromagnetic"}, "notes_on_the_results": {"notes": ["Within 1.5 eV of the Fermi level the density of states, per eV and atom and averaged over about 0.1 eV, is highest (1.80) at −1.20 eV. Within 1.5 eV of the Fermi level it is lowest (0.42) at −0.45 eV."]}, "run_times": {"this_property": ["Our DFT code, r²SCAN single point with density of states (6 atoms, 10×10×10 k-mesh, 18×18×18 k-mesh for the density of states, spin-polarised): 73 s on 16 vCPUs (AMD EPYC)."]}}